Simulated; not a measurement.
{"formula": "HfAs2", "space_group": "I4/mcm", "property": "optical response and colour of a metal", "method": {"name": "r²SCAN", "program": "dft", "known_error": "In our tests on 21 metals, its reflectance near 633 nm missed the measured one by 4 percentage points in the median, but by 19 to 28 in copper, TiN and AuAl₂, and in an earlier test by 38 in VN."}, "notes": ["The spectrum is that of independent particles, without local fields or spin–orbit coupling. The free electrons' damping isn't calculated, but taken as 0.1 eV. The transitions between bands are smeared by 0.1 eV, and their lifetimes, which would smooth peaks and dips, are left out.", "A reflectance is a flat surface's at normal incidence, and the colour is that of its mirror reflection in daylight. They and ε are means over polarisations. The film is free-standing and has that mean ε, and the sunlight is AM1.5G. The sphere is far smaller than the wavelength, and a value for a range is a mean over photon energy.", "The lowest plasmon is taken as the first energy at which ε₁ rises through zero with an ε₂ under 2, or under 5 if that zero is sharp. The strongest peak of energy loss can lie far higher."], "caution": "The crystal's structure or ground state is in some doubt; see the notes after the results.", "structure": {"cell": {"a": 5.897, "c": 6.683}, "sites": [["Hf", "4a", 0, 0, 0.25], ["As", "8h", 0.1441, 0.6441, 0]], "relaxed_in": "r²SCAN", "starting_structure": "a calculated one from the Open Quantum Materials Database"}, "values": {"unscreened_plasma_energy_of_free_electrons_eV": 2.94, "least_unscreened_plasma_energy_over_polarisations_eV": 2.67, "polarisation_of_plasmon_and_onset": "along c", "lowest_plasmon_eV": 0.65, "interband_onset_eV": 0.67, "width_of_clear_window_above_plasmon_eV": 0.02, "reflectance_percent": {"450 nm": 51, "550 nm": 47, "633 nm": 45, "650 nm": 44}, "permittivity_at_633_nm": {"ε1": 19, "ε2": 13}, "interband_ε2": {"0.5 eV": 0.02, "0.75 eV": 2.5, "1 eV": 12, "1.25 eV": 13, "1.5 eV": 11, "2 eV": 14, "3 eV": 17, "5 eV": 16}, "colour_CIELAB": {"L*": 74, "a*": 1, "b*": -3, "C*": 3}, "sunlight_absorbed_by_an_opaque_piece_percent": 55, "daylight_through_a_10_nm_film_percent": 22, "width_of_hyperbolic_range_eV": 0.03, "absorption_of_a_small_sphere_in_water_um2_per_um3": {"400 to 700 nm": 7.5, "700 to 1350 nm": 3.3}, "mean_interband_ε2_from_800_to_2500_nm": 8.1}, "ground_state": {"method": "r²SCAN", "program": "dft", "energy_above_hull_meV_per_atom": 28, "magnetic_order": "none"}, "notes_on_the_results": {"notes": ["The free electrons' plasma energy is 2.94 eV (2.7 across c and 3.4 along c). The plasmon is given for light polarised along c, where the crystal conducts best. With the transitions between bands, the lowest plasmon lies at 0.65 eV, where that polarisation's ε₁ rises through zero and ε₂, with the free electrons' part, is 4.9. With such a loss a zero counts only if its width is under a fifth of its energy, and this one's width is 0.08 eV, which depends on the assumed damping. By axis, the lowest plasmons are: 0.53 eV across c and 0.65 eV along c.", "Up to 8 eV, the mean ε₂ of the transitions between bands has local peaks of 24 at 2.8 eV and 22 at 4.1 eV. For light polarised along c, the ε₂ of the transitions between bands first reaches 1 at 0.67 eV. It stays under 1 from the plasmon up to 0.67 eV, which is a clear window of 0.02 eV, less than the transitions are smeared by.", "At 633 nm, depending on the polarisation, it reflects 48% across c and 39% along c, a contrast of 9 points.", "Between 0.5 and 5 eV, a small sphere of it in water absorbs with its most prominent peak at 0.50 eV, where its cross-section for each volume is 6.8 μm² per μm³ and ε is −2.9 + 5.5i for the polarisation that absorbs most. By 5 eV that cross-section has risen further, to 35. The sphere's plasmon needs ε₁ near −3.5 and a small ε₂.", "From 4.16 eV to 4.70 eV, ε₁ is negative for one polarisation and positive for another, and that is the widest of several such stretches. But to count as hyperbolic it has to be larger in size than ε₂ in both, and no such range is 0.05 eV wide. Within that stretch it comes nearest at 4.45 eV, where ε is 4.0 + 18i across c and −3.0 + 13i along c.", "The remaining notes are on the crystal's structure and ground state.", "The crystal lies 28 meV per atom above another structure of this formula, one from the Materials Project in space group Pnma."]}, "run_times": {"this_property": ["r²SCAN single point with independent-particle optics (6 atoms, 8×8×8 k-mesh, 102 bands, k·p interpolation between the k-points): 38 s on 4 vCPUs (Intel Xeon)."]}}